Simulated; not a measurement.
{"formula": "NiPtSe4", "space_group": "P2/m", "property": "plasma frequency and Fermi velocity", "method": {"name": "r²SCAN+rVV10", "program": "The DFT code and BoltzTraP2 26.3.1", "known_error": "In our tests on 28 metals, its plasma frequencies missed the measured ones by 13% in the median and were mostly too high, most of all in the magnets Fe and FeSn, at 1.7 and 2.6 times the measured."}, "notes": ["BoltzTraP2 interpolated the bands from 1245 irreducible k-points. The sums over the Fermi surface are at 300 K, without spin–orbit coupling. The plasma frequency is Drude's, unscreened. All electrons are taken to have one mean free path λ, which isn't calculated. Correlations that make electrons heavier are left out.", "These are the figures of the magnetic order that is given, and can change much with that order."], "caution": "The crystal's structure or ground state is in some doubt; see the notes after the results.", "values": {"plasma_frequency_eV": 2.99, "rms_fermi_velocity_1e5_m_per_s": 4.6, "resistivity_times_mean_free_path_1e-16_ohm_m2": 27.3, "lowest_plasma_frequency_eV": 2.78, "highest_plasma_frequency_eV": 3.21, "resistivity_times_mean_free_path_along_best_axis_1e-16_ohm_m2": 23.2, "resistivity_times_mean_free_path_along_worst_axis_1e-16_ohm_m2": 30.9, "spin_polarisation_of_current_percent": 30}, "structure": {"cell": {"a": 5.066, "b": 3.649, "c": 6.319, "beta": 90.2}, "sites": [["Ni", "1a", 0, 0, 0], ["Pt", "1f", 0, 0.5, 0.5], ["Se", "2m", 0.2576, 0, 0.6758], ["Se", "2n", 0.2402, 0.5, 0.1562]], "relaxed_in": "r²SCAN+rVV10", "starting_structure": "a calculated one from the Alexandria database"}, "ground_state": {"method": "r²SCAN+rVV10", "program": "dft", "energy_above_hull_meV_per_atom": 19, "magnetic_order": "ferromagnetic", "kind_of_order_is_decided_in_this_method": false}, "notes_on_the_results": {"notes": ["The plasma frequency is 3.21 eV at 2° from [10−1], 2.97 along b and 2.78 at 15° from [101], with a root mean square of 2.99.", "The resistivity times λ is 23.2 × 10⁻¹⁶ Ω m² at 2° from [10−1], 29.1 along b and 30.9 at 14° from [101], with a harmonic mean of 27.3.", "The mean plasma frequency is 2.41 eV for the majority spin and 1.77 eV for the minority spin, which add in squares. In these sums the two spins have 0.23 and 0.08 states per eV and atom, with root-mean-square velocities of 4.32 and 5.30 × 10⁵ m/s. With one relaxation time, the current's spin polarisation is 30%, in favour of the majority spin.", "The remaining notes are on the crystal's structure and ground state.", "The magnetic order is undecided, since the lowest states are too close to rank with confidence. DFT often gives a metal weak moments that the real one lacks, so this one's may not be real."]}, "run_times": {"this_property": ["r²SCAN+rVV10 single point with band energies, 6 runs (6 atoms, 768 k-points, spin-polarised): from 19 s (bands at 180 k-points) to 30 s (bands at 623 k-points) on 16 vCPUs (AMD EPYC), summing to 2.6 min.", "BoltzTraP2, band interpolation and Boltzmann transport, 3 runs (6 atoms, 6 bands): from 8 s (180 irreducible k-points) to 11 s (1,245 irreducible k-points) on 4 vCPUs (AMD EPYC), summing to 27 s.", "Together these used 43 vCPU-minutes."]}}